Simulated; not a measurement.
{"formula": "Cu3P2Se8", "space_group": "P-3m1", "property": "refractive index and optical absorption", "method": {"name": "r²SCAN+rVV10 by independent particles, moved to HSE06's gap, without excitons, local fields, phonons or spin–orbit coupling", "program": "dft", "known_error": "We have no test on magnets, and in our tests on 54 other crystals with direct gaps over 1.2 eV, it missed the refractive index measured below the gap by 3% on average."}, "notes": ["The onsets share the error of HSE06's gap. In our tests on 44 magnetic insulators of 3d metals, HSE06 missed the measured gap, mostly an edge of absorption, by 0.7 eV on average, and was usually too wide.", "The remaining notes are on the crystal's structure and ground state.", "r²SCAN+rVV10 can choose the wrong magnetic order, or give one to a crystal that really has none."], "caution": "Some of these results are doubtful; see the notes after them.", "structure": {"cell": {"a": 7.606, "c": 6.227}, "sites": [["Cu", "3e", 0.5, 0, 0], ["P", "2d", "1/3", "2/3", 0.3742], ["Se", "2d", "1/3", "2/3", 0.7157], ["Se", "6i", 0.1813, 0.8187, 0.2126]], "relaxed_in": "r²SCAN+rVV10", "starting_structure": "a calculated one from the Open Quantum Materials Database"}, "values": {"refractive_index_at_long_wavelengths": 3.37, "electronic_permittivity": 11.4, "refractive_index_at_589_nm": 3.45, "refractive_index_at_589_nm_by_polarisation": {"across c": 3.36, "along c": 3.63}, "birefringence_at_long_wavelengths": 0.18, "birefringence_at_589_nm": 0.555, "abbe_number": null, "onset_of_direct_absorption_at_1_per_μm_eV": 1.04, "onset_above_band_gap_eV": 0.05, "onset_of_direct_absorption_at_10_per_μm_eV": 1.09, "direct_absorption_at_589_nm_per_μm": 24, "efficiency_of_an_ideal_solar_cell_0.5_μm_thick_by_direct_absorption_percent": 29.7}, "ground_state": {"method": "r²SCAN+rVV10", "program": "dft", "energy_above_hull_meV_per_atom": 71, "magnetic_order": "antiferromagnetic"}, "notes_on_the_results": {"notes": ["Every transition is moved up by 0.74 eV, which makes the least direct gap 1.04 eV, as in HSE06. The band gap in HSE06 is 0.99 eV, and without phonons nothing is absorbed between the two.", "The transition across r²SCAN+rVV10's least direct gap is weak: its Kane energy 2|p|²/m is 0.02 eV, as a mean over polarisations. No transition at that point up to 3.0 eV higher has a mean Kane energy of 1 eV. But absorption is strong just above that gap, so the transition across the least direct gap doesn't describe the edge.", "Up to 8 eV, the mean ε₂, smoothed by 0.1 eV, has peaks of 14 at 1.3 eV, 8.5 at 2.2 eV, 7.0 at 4.1 eV and 6.0 at 5.4 eV.", "Light of 589 nm lies above the direct gap, so the index there is the real part of a complex one, which we haven't tested and which can change fast with the wavelength. The mean index doesn't rise from 656 nm to 486, where it is 3.23 and 2.34, so it has no Abbe number.", "Sunlight (AM1.5G) offers 48.7 mA/cm² above the band gap of 0.99 eV, of which a film 500 nm thick on a mirror, with no reflection at its front, absorbs 46.0 by direct transitions. With only the radiative loss of a perfect absorber with that gap, a film's efficiency would be 29.7%. That is as uncertain as the absorption near the edge.", "The shift exceeds the gap that it corrects, so the strength of the absorption near the edge is uncertain. Where that absorption is strong, the index is uncertain too, even at long wavelengths. In a magnet one shift for all transitions is crude, and those within an ion's own shell, which colour many such crystals, are missing. Local fields, which are strong in a molecule or a molecular ion, would lower the index most along its bonds, and can halve the birefringence.", "The order of its spins splits polarisations that the given structure makes alike, so the spread of the onsets is unsure, and the birefringence may owe something to that order.", "The remaining notes are on the crystal's structure and ground state.", "The crystal's relaxation moved far from the starting structure.", "The crystal's strongest bonds, judged by their lengths, formed layers before its relaxation, and now form a three-dimensional network.", "Calculated moments can open a gap as narrow as this crystal's in one that is really a metal, as r²SCAN's do in TaSe₂, though a real gap may also be wider."]}, "run_times": {"this_property": ["HSE06 single point with band energies (26 atoms, 16 k-points, bands at 8 k-points, spin-polarised): 5.2 min on 32 vCPUs (Intel Xeon).", "PBEsol+U single point (26 atoms, 9 k-points, spin-polarised): 38 s on 4 vCPUs (Intel Xeon).", "HSE06 single point (26 atoms, 16 k-points, spin-polarised): 71 s on 32 vCPUs (Intel Xeon).", "r²SCAN+rVV10 single point with independent-particle optics (26 atoms, 192 k-points, 310 bands, k·p interpolation between the k-points, spin-polarised): 7.6 min on 16 vCPUs (Intel Xeon).", "r²SCAN+rVV10 single point with independent-particle optics (26 atoms, 192 k-points, 1 k-point for the optics, 33 empty bands, spin-polarised): 20 min on 16 vCPUs (Intel Xeon).", "Together these used 11 vCPU-hours."]}}